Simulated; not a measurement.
{"material": "ZrO2 with Gd on 3.12% of the cation sites and Ta on 3.12% of the cation sites, stress-free", "wanted": "its permittivity, stiffness and piezoelectric constants", "series": ["Fluorite oxides with 1 Gd on cation sites and 1 Ta on cation sites, in a cell of 32 formula units, stress-free: the host changes", "ZrO2 with 1 X on cation sites and 1 Ta on cation sites, in a cell of 32 formula units, stress-free: the element X changes", "ZrO2 with n Gd on cation sites and n Ta on cation sites, in a cell of 32 formula units, stress-free: the number n changes"], "method": "Plane-wave PAW DFT in our DFT code, at 0 K, in a neutral periodic cell of 32 formula units, Zr30GdTaO64, with a smooth cutoff centred at 570 eV (510 in HSE06). Structures were searched with the learned potential PET-MAD, and relaxed on the forces of r²SCAN+rVV10. The cations are in one fixed quasi-random arrangement. The search for the tetragonal phase leans against forms in which Hf and Zr lose their eighth bond, so such a form can lie lower. The cell's edges are relaxed and its angles held, but for the monoclinic one. The 4f shell of Gd is held in the core. Values in r²SCAN, PBEsol, LDA and HSE06 are each relaxed again in that functional, on its own lattice. Gaps are between the last filled and the first empty level on four k-points that include Γ, after a search for lower electronic states. Optical permittivities and Born charges are by perturbation theory, on k-points that our DFT code refines. The ions' harmonic response, the stiffness and the Berry phases are by finite differences on the k-point (¼, ¼, ¼), and in HSE06 on those four points.", "definitions": "Permittivities are relative and at fixed strain, stiffnesses are at fixed field, and piezoelectric constants are the proper ones. All are those of one domain, with no part from moving walls, hopping defects or a change of phase. Axes 1, 2 and 3 are x, y and z, which lie along or near each cell's a, b and c. In the polar phase a is the long axis, and c points along the polarisation as counted from the fluorite structure. The tetragonal phase has a cell like the fluorite's, and its fourfold axis is that of its largest shift, which is usually a. d33f is along c, with the plane across it clamped. A mean is a third of the trace. The effective polar frequency is that at which one vibration with all the Born charges' strength would give the ions' part of the permittivity. The shifts are means along axis 3, for a field or a strain along it, and linearity is tested only there. Coordinations are Hoppe's effective ones.", "known_errors": ["Mean errors of r²SCAN+rVV10 against measurements at room temperature, with marks that were set beforehand: monoclinic and polar fluorites' static permittivity, 17% on 4 values (mark 25%); bulk yttria-stabilised zirconia's static permittivity, 21% on 4 values (mark 20%) and 44% on 1 change with doping, which misses; doped tetragonal and cubic films' static permittivity, 41% on 6 values (mark 25%), which misses; yttria-stabilised zirconia's optical permittivity, 9% on 1 value (mark 10%).", "For HfO2 and its alloys alone, the sizes were off by these amounts: static permittivity −31 to +145% (8 values).", "For ZrO2 and its alloys alone, the sizes were off by these amounts: static permittivity −11 to +27% (6 values); optical permittivity +9% (1 value).", "Laboratories differ by up to about half on these permittivities. Stiffnesses, piezoelectric constants, strained films and uncompensated vacancies weren't checked against measurements.", "Against denser k-meshes, in one or two doped cells, the semilocal permittivities, stiffnesses and e33 moved by 0.2% at most, and the shears' e by under 2%, but the one k-point splits tetragonal HfO2's two equal principal values by up to 6%.", "In 16 polar cells VASP, along our DFT code's patterns of shifts, differed on average by 2.9% in the ions' part of ε33, 3.7% in e33 and 0.6% in C33.", "In 3 doped hafnias, the standard deviation between two or three quasi-random arrangements was 0 to 2% in the monoclinic phase's mean static permittivity, 1 to 5% in the polar one's, 18 to 39% in the tetragonal one's and 7 to 43% in e33.", "In 5 doped zirconias, the standard deviation between two or three quasi-random arrangements was 0 to 1% in the monoclinic phase's mean static permittivity, 1 to 10% in the polar one's, 2 to 7% in the tetragonal one's and 3 to 32% in e33."], "doubts": ["Some of these results are doubtful; see the notes after them."], "phases": {"polar orthorhombic (Pca2₁)": {"mean_static_permittivity": {"r²SCAN+rVV10": 25.3, "r²SCAN": 26.2, "PBEsol": 26.7, "LDA": 24.8, "HSE06": 25.2}, "static_permittivity_11_22_33": {"r²SCAN+rVV10": [21.6, 27.3, 27.1], "r²SCAN": [22.1, 28.6, 28.1], "PBEsol": [22.9, 29.4, 27.7], "LDA": [21.5, 27.1, 25.8], "HSE06": [21.2, 27.4, 27.0]}, "mean_optical_permittivity": {"r²SCAN+rVV10": 5.06, "r²SCAN": 5.04, "PBEsol": 5.52, "LDA": 5.5, "HSE06": 4.68}, "e33_C_per_m2": {"r²SCAN+rVV10": -1.73, "r²SCAN": -1.56, "PBEsol": -1.61, "LDA": -1.83, "HSE06": -1.48}, "e31_C_per_m2": {"r²SCAN+rVV10": -1.81, "r²SCAN": -2.11, "PBEsol": -1.68, "LDA": -1.29, "HSE06": -2.19}, "e32_C_per_m2": {"r²SCAN+rVV10": -1.92, "r²SCAN": -1.92, "PBEsol": -1.8, "LDA": -1.71, "HSE06": -1.82}, "e15_C_per_m2": {"r²SCAN+rVV10": -0.26, "r²SCAN": -0.32, "PBEsol": -0.26, "LDA": -0.18, "HSE06": -0.34}, "e24_C_per_m2": {"r²SCAN+rVV10": 0.75, "r²SCAN": 0.76, "PBEsol": 0.8, "LDA": 0.8, "HSE06": 0.67}, "d33_pm_per_V": {"r²SCAN+rVV10": -2.8, "r²SCAN": -2.0, "PBEsol": -2.7, "LDA": -3.7, "HSE06": -1.8}, "d31_pm_per_V": {"r²SCAN+rVV10": -2.9, "r²SCAN": -4.5, "PBEsol": -2.7, "LDA": -0.9, "HSE06": -5.1}, "d32_pm_per_V": {"r²SCAN+rVV10": -3.0, "r²SCAN": -2.8, "PBEsol": -2.9, "LDA": -2.8, "HSE06": -2.4}, "d15_pm_per_V": {"r²SCAN+rVV10": -3.0, "r²SCAN": -3.9, "PBEsol": -3.2, "LDA": -2.0, "HSE06": -4.2}, "d24_pm_per_V": {"r²SCAN+rVV10": 8.7, "r²SCAN": 9.0, "PBEsol": 9.9, "LDA": 9.3, "HSE06": 7.6}, "d33f_pm_per_V": {"r²SCAN+rVV10": -4.72, "r²SCAN": -4.19, "PBEsol": -4.52, "LDA": -5.0, "HSE06": -3.8}, "C11_C22_C33_GPa": {"r²SCAN+rVV10": [366, 383, 367], "r²SCAN": [341, 382, 373], "PBEsol": [356, 371, 357], "LDA": [395, 390, 366], "HSE06": [337, 398, 389]}, "C23_C13_C12_GPa": {"r²SCAN+rVV10": [125, 108, 143], "r²SCAN": [125, 99, 131], "PBEsol": [124, 110, 143], "LDA": [132, 127, 164], "HSE06": [129, 96, 130]}, "C44_C55_C66_GPa": {"r²SCAN+rVV10": [87, 88, 124], "r²SCAN": [85, 81, 119], "PBEsol": [81, 83, 119], "LDA": [86, 92, 129], "HSE06": [88, 80, 119]}, "Hill_bulk_and_shear_moduli_GPa": {"r²SCAN+rVV10": [207, 107], "r²SCAN": [200, 104], "PBEsol": [204, 102], "LDA": [221, 108], "HSE06": [203, 106]}, "gap_eV": {"r²SCAN+rVV10": 4.14, "r²SCAN": 4.15, "PBEsol": 3.63, "LDA": 3.63, "HSE06": 5.31}, "lattice_constants_A": {"r²SCAN+rVV10": [5.277, 5.068, 5.09], "r²SCAN": [5.293, 5.079, 5.105], "PBEsol": [5.262, 5.058, 5.078], "LDA": [5.218, 5.023, 5.037], "HSE06": [5.276, 5.065, 5.091]}, "what_explains_them_in_r²SCAN+rVV10": {"volume_per_cation_site_A3": 34.03, "density_g_per_cm3": 6.251, "by_element": {"Gd": {"coordination": 6.8, "bond_A": 2.29, "bader_charge_e": 2.21, "mean_born_charge_e": 4.09, "shift_against_O_pm_per_MV_per_cm": 1.02, "shift_against_O_pm_per_percent_of_strain": -1.99}, "Zr": {"coordination": 6.7, "bond_A": 2.146, "bader_charge_e": 2.69, "mean_born_charge_e": 5.38, "shift_against_O_pm_per_MV_per_cm": 0.9, "shift_against_O_pm_per_percent_of_strain": -1.23}, "Ta": {"coordination": 6.5, "bond_A": 2.046, "bader_charge_e": 3.04, "mean_born_charge_e": 6.31, "shift_against_O_pm_per_MV_per_cm": 0.77, "shift_against_O_pm_per_percent_of_strain": -1.09}, "O": {"coordination": 3.4, "bond_A": 2.144, "bader_charge_e": -1.34, "mean_born_charge_e": -2.68}}, "largest_shear_stress_that_the_held_shape_leaves_GPa": 0.2, "anions'_mean_polar_shift_A": 0.287, "effective_polar_frequency_per_cm": 303, "ions'_part_of_the_permittivity_33": {"linear": 22.1, "between fields of ±1 MV/cm": 22.1}, "with_the_ions_clamped": {"e33_C_per_m2": 0.66, "C33_GPa": 422}, "ions'_part_of_e33_C_per_m2": {"linear": -2.39, "between strains of ±0.5%": -2.39}}}, "tetragonal (P4₂/nmc)": {"mean_static_permittivity": {"r²SCAN+rVV10": 57.7, "r²SCAN": 68.2, "PBEsol": 59.5, "LDA": 42.3, "HSE06": 67.0}, "static_permittivity's_principal_values": {"r²SCAN+rVV10": [19.5, 70.9, 82.6], "r²SCAN": [19.2, 79.0, 106.3], "PBEsol": [20.6, 75.1, 82.7], "LDA": [21.4, 49.6, 55.8], "HSE06": [19.4, 74.8, 106.6]}, "mean_optical_permittivity": {"r²SCAN+rVV10": 5.09, "r²SCAN": 5.06, "PBEsol": 5.57, "LDA": 5.59, "HSE06": 4.73}, "Hill_bulk_and_shear_moduli_GPa": {"r²SCAN+rVV10": [192, 60]}, "gap_eV": {"r²SCAN+rVV10": 4.44, "r²SCAN": 4.45, "PBEsol": 3.94, "LDA": 3.89, "HSE06": 5.64}, "lattice_constants_A": {"r²SCAN+rVV10": [5.21, 5.092, 5.087], "r²SCAN": [5.237, 5.102, 5.098], "PBEsol": [5.187, 5.079, 5.074], "LDA": [5.116, 5.043, 5.036], "HSE06": [5.217, 5.085, 5.081]}, "share_of_Hf_and_Zr_with_eight_bonds_of_those_that_vacancies_allow": {"r²SCAN+rVV10": 1.0, "r²SCAN": 1.0, "PBEsol": 1.0, "LDA": 1.0, "HSE06": 1.0}, "what_explains_them_in_r²SCAN+rVV10": {"volume_per_cation_site_A3": 33.74, "density_g_per_cm3": 6.304, "by_element": {"Gd": {"coordination": 7.7, "bond_A": 2.325, "bader_charge_e": 2.22, "mean_born_charge_e": 4.07, "shift_against_O_pm_per_MV_per_cm": 2.28}, "Zr": {"coordination": 6.7, "bond_A": 2.155, "bader_charge_e": 2.7, "mean_born_charge_e": 5.45, "shift_against_O_pm_per_MV_per_cm": 2.76}, "Ta": {"coordination": 4.4, "bond_A": 1.935, "bader_charge_e": 3.0, "mean_born_charge_e": 6.13, "shift_against_O_pm_per_MV_per_cm": 5.51}, "O": {"coordination": 3.3, "bond_A": 2.151, "bader_charge_e": -1.35, "mean_born_charge_e": -2.72}}, "anions'_mean_tetragonal_shift_along_a_b_c_A": [0.26, 0.05, 0.01], "effective_polar_frequency_per_cm": 190, "ions'_part_of_the_permittivity_33": {"linear": 71.0, "between fields of ±1 MV/cm": 70.7}}}, "monoclinic (P2₁/c)": {"mean_static_permittivity": {"r²SCAN+rVV10": 20.1, "r²SCAN": 20.4, "PBEsol": 20.9, "LDA": 19.7, "HSE06": 19.5}, "static_permittivity's_principal_values": {"r²SCAN+rVV10": [16.2, 21.1, 22.9], "r²SCAN": [16.7, 21.4, 23.2], "PBEsol": [17.0, 21.8, 23.9], "LDA": [16.0, 20.6, 22.6], "HSE06": [16.3, 20.3, 22.0]}, "mean_optical_permittivity": {"r²SCAN+rVV10": 4.9, "r²SCAN": 4.86, "PBEsol": 5.31, "LDA": 5.31, "HSE06": 4.52}, "Hill_bulk_and_shear_moduli_GPa": {"r²SCAN+rVV10": [164, 92]}, "gap_eV": {"r²SCAN+rVV10": 4.07, "r²SCAN": 4.03, "PBEsol": 3.51, "LDA": 3.54, "HSE06": 5.16}, "lattice_constants_A": {"r²SCAN+rVV10": [5.288, 5.132, 5.239], "r²SCAN": [5.333, 5.159, 5.231], "PBEsol": [5.298, 5.133, 5.217], "LDA": [5.239, 5.09, 5.188], "HSE06": [5.331, 5.157, 5.202]}, "what_explains_them_in_r²SCAN+rVV10": {"angles_deg": [90.0, 90.0, 99.0], "volume_per_cation_site_A3": 35.1, "density_g_per_cm3": 6.06, "by_element": {"Gd": {"coordination": 6.8, "bond_A": 2.281, "bader_charge_e": 2.2, "mean_born_charge_e": 4.02, "shift_against_O_pm_per_MV_per_cm": 0.49}, "Zr": {"coordination": 6.7, "bond_A": 2.143, "bader_charge_e": 2.68, "mean_born_charge_e": 5.31, "shift_against_O_pm_per_MV_per_cm": 0.58}, "Ta": {"coordination": 6.6, "bond_A": 2.046, "bader_charge_e": 3.03, "mean_born_charge_e": 6.3, "shift_against_O_pm_per_MV_per_cm": 0.6}, "O": {"coordination": 3.4, "bond_A": 2.142, "bader_charge_e": -1.34, "mean_born_charge_e": -2.65}}, "largest_shear_stress_that_the_held_shape_leaves_GPa": 0.4, "effective_polar_frequency_per_cm": 345, "ions'_part_of_the_permittivity_33": {"linear": 16.1, "between fields of ±1 MV/cm": 16.1}}}}, "changes": {"from": "ZrO2, stress-free", "the polar phase's mean static permittivity": {"r²SCAN+rVV10": 0.3, "r²SCAN": 0.4, "PBEsol": 0.3, "LDA": 0.3, "HSE06": 0.4, "methods_agree_on_the_sign": "yes"}, "the polar phase's e33, in C/m²": {"r²SCAN+rVV10": -0.07, "r²SCAN": -0.08, "PBEsol": -0.05, "LDA": -0.05, "HSE06": -0.07, "methods_agree_on_the_sign": "yes"}, "the polar phase's d33 with its plane clamped, in pm/V": {"r²SCAN+rVV10": -0.29, "r²SCAN": -0.29, "PBEsol": -0.23, "LDA": -0.24, "HSE06": -0.24, "methods_agree_on_the_sign": "yes"}, "the tetragonal phase's mean static permittivity": {"r²SCAN+rVV10": 9.0, "r²SCAN": 11.4, "PBEsol": 8.0, "LDA": 2.1, "HSE06": 14.7, "methods_agree_on_the_sign": "yes"}, "the monoclinic phase's mean static permittivity": {"r²SCAN+rVV10": 0.3, "r²SCAN": 0.3, "PBEsol": 0.3, "LDA": 0.2, "HSE06": 0.3, "methods_agree_on_the_sign": "too close to tell"}}, "r²SCAN+rVV10_structure_of_the_polar_phase": {"cell_A": [[10.553, 0.0, 0.0], [0.0, 10.135, 0.0], [0.0, 0.0, 10.18]], "fractional_positions": {"Gd": "0.9888 0.9937 0.9992", "Zr": "0.9838 0.9917 0.4996; 0.0154 0.7572 0.7483; 0.0139 0.7592 0.2497; 0.9850 0.4918 0.0001; 0.9845 0.4909 0.5004; 0.0169 0.2572 0.7479; 0.0163 0.2601 0.2509; 0.7649 0.9899 0.7486; 0.7647 0.9920 0.2512; 0.7362 0.7600 0.0030; 0.7347 0.7583 0.4996; 0.7651 0.4920 0.2491; 0.7322 0.2578 0.0020; 0.7343 0.2580 0.4991; 0.4849 0.9914 0.9992; 0.4842 0.9927 0.5002; 0.5137 0.7575 0.7480; 0.5152 0.7598 0.2495; 0.4845 0.4922 0.0005; 0.4842 0.4933 0.4994; 0.5157 0.2576 0.7516; 0.5140 0.2591 0.2508; 0.2650 0.9893 0.7507; 0.2654 0.9914 0.2496; 0.2356 0.7569 0.9987; 0.2335 0.7585 0.4984; 0.2661 0.4894 0.7499; 0.2654 0.4928 0.2513; 0.2338 0.2605 0.0032; 0.2356 0.2579 0.4994", "Ta": "0.7667 0.4899 0.7509", "O": "0.8624 0.8477 0.8684; 0.8837 0.8551 0.6226; 0.8656 0.8571 0.3763; 0.8752 0.8482 0.1296; 0.9291 0.5828 0.8113; 0.8120 0.5874 0.5789; 0.9313 0.5917 0.3234; 0.8157 0.5883 0.0674; 0.8589 0.3603 0.8709; 0.8825 0.3584 0.6269; 0.8645 0.3577 0.3755; 0.8840 0.3579 0.1240; 0.9275 0.0931 0.8045; 0.8128 0.0882 0.5638; 0.9339 0.0905 0.3182; 0.8080 0.0951 0.0762; 0.6161 0.8870 0.8736; 0.6335 0.8934 0.6232; 0.6152 0.8935 0.3748; 0.6321 0.8964 0.1241; 0.6858 0.6465 0.8130; 0.5649 0.6614 0.5672; 0.6838 0.6600 0.3195; 0.5680 0.6597 0.0687; 0.6194 0.3986 0.8714; 0.6405 0.3982 0.6292; 0.6150 0.3948 0.3762; 0.6323 0.3944 0.1251; 0.6801 0.1571 0.8224; 0.5654 0.1628 0.5704; 0.6812 0.1611 0.3204; 0.5611 0.1634 0.0678; 0.3677 0.8543 0.8738; 0.3840 0.8557 0.6242; 0.3653 0.8567 0.3744; 0.3865 0.8565 0.1237; 0.4334 0.5908 0.8202; 0.3156 0.5906 0.5698; 0.4336 0.5917 0.3203; 0.3183 0.5908 0.0704; 0.3676 0.3555 0.8744; 0.3871 0.3568 0.6240; 0.3657 0.3572 0.3747; 0.3827 0.3569 0.1252; 0.4329 0.0890 0.8180; 0.3159 0.0899 0.5698; 0.4337 0.0906 0.3206; 0.3153 0.0887 0.0686; 0.1234 0.8848 0.8670; 0.1331 0.8933 0.6220; 0.1145 0.8945 0.3740; 0.1410 0.8854 0.1286; 0.1798 0.6517 0.8203; 0.0645 0.6593 0.5681; 0.1820 0.6594 0.3202; 0.0628 0.6615 0.0660; 0.1148 0.3908 0.8753; 0.1353 0.3933 0.6246; 0.1158 0.3948 0.3762; 0.1340 0.4038 0.1257; 0.1802 0.1551 0.8238; 0.0656 0.1619 0.5676; 0.1848 0.1603 0.3210; 0.0711 0.1748 0.0769"}}, "notes_on_the_results": {"doubts": ["The methods disagree widely on the tetragonal phase's mean static permittivity: from 42.3 to 68.2."]}, "run_times": ["one phase's search with PET-MAD, and its r²SCAN+rVV10 relaxations in our DFT code, 6 runs (96 atoms): 127 to 335 s each on 8 vCPUs (AMD EPYC).", "r²SCAN+rVV10 relaxations and responses to fields and strains, for 3 phases, in our DFT code (96 atoms): 2,870 s on 16 vCPUs (AMD EPYC).", "the phases relaxed again in r²SCAN, in our DFT code, with steps from PET-MAD (96 atoms): 146 s on 8 vCPUs (AMD EPYC).", "r²SCAN relaxations and responses to fields and strains, for 3 phases, in our DFT code (96 atoms): 1,300 s on 16 vCPUs (AMD EPYC).", "the phases relaxed again in PBEsol, in our DFT code, with steps from PET-MAD (96 atoms): 93 s on 8 vCPUs (AMD EPYC).", "PBEsol relaxations and responses to fields and strains, for 3 phases, in our DFT code (96 atoms): 985 s on 16 vCPUs (AMD EPYC).", "the phases relaxed again in LDA, in our DFT code, with steps from PET-MAD (96 atoms): 110 s on 8 vCPUs (AMD EPYC).", "LDA relaxations and responses to fields and strains, for 3 phases, in our DFT code (96 atoms): 872 s on 16 vCPUs (AMD EPYC).", "HSE06 relaxations and responses to fields and strains, for 3 phases, in our DFT code (96 atoms): 412 s on one H200."]}